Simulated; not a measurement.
{"formula": "LaZrNi8B2", "space_group": "P6/mmm", "property": "plasma frequency and Fermi velocity", "method": {"name": "r²SCAN", "program": "The DFT code and BoltzTraP2 26.3.1", "known_error": "In our tests on 28 metals, its plasma frequencies missed the measured ones by 13% in the median and were mostly too high, most of all in the magnets Fe and FeSn, at 1.7 and 2.6 times the measured."}, "notes": ["BoltzTraP2 interpolated the bands from 280 irreducible k-points. The sums over the Fermi surface are at 300 K, without spin–orbit coupling. The plasma frequency is Drude's, unscreened. All electrons are taken to have one mean free path λ, which isn't calculated. Correlations that make electrons heavier are left out."], "values": {"plasma_frequency_eV": 3.27, "rms_fermi_velocity_1e5_m_per_s": 3.35, "resistivity_times_mean_free_path_1e-16_ohm_m2": 16.6, "lowest_plasma_frequency_eV": 2.56, "highest_plasma_frequency_eV": 4.35, "resistivity_times_mean_free_path_along_best_axis_1e-16_ohm_m2": 10.4, "resistivity_times_mean_free_path_along_worst_axis_1e-16_ohm_m2": 23.7}, "structure": {"cell": {"a": 4.925, "c": 6.956}, "sites": [["La", "1a", 0, 0, 0], ["Zr", "1b", 0, 0, 0.5], ["Ni", "2c", "1/3", "2/3", 0], ["Ni", "6i", 0.5, 0, 0.2977], ["B", "2d", "1/3", "2/3", 0.5]], "relaxed_in": "r²SCAN", "starting_structure": "a calculated one, made by putting other elements into a structure from the Materials Project or the Crystallography Open Database and relaxing it with the learned potential PET-OMat"}, "ground_state": {"method": "r²SCAN", "program": "dft", "energy_above_hull_meV_per_atom": 11, "magnetic_order": "none"}, "notes_on_the_results": {"notes": ["The plasma frequency is 2.56 eV in the ab plane and 4.35 along c, with a root mean square of 3.27. On their own k-mesh, these sums have 0.44 states per eV and atom at the Fermi level.", "The resistivity times λ is 23.7 × 10⁻¹⁶ Ω m² in the ab plane and 10.4 along c, with a harmonic mean of 16.6."]}, "run_times": {"this_property": ["r²SCAN single point with band energies (12 atoms, 384 k-points, bands at 56 k-points): 14 s on 4 vCPUs (AMD EPYC).", "r²SCAN single point with band energies, 4 runs (12 atoms, 384 k-points): from 9 s (bands at 126 k-points) to 16 s (bands at 320 k-points) on 16 vCPUs (AMD EPYC), summing to 55 s.", "BoltzTraP2, band interpolation and Boltzmann transport, 3 runs (12 atoms, 8 bands): from 4 s (126 irreducible k-points) to 5 s (280 irreducible k-points) on 4 vCPUs (AMD EPYC), summing to 14 s.", "Together these used 17 vCPU-minutes."]}}